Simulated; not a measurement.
{"formula": "Th2CuC2", "space_group": "I4/mmm", "property": "plasma frequency and Fermi velocity", "method": {"name": "r²SCAN", "program": "The DFT code and BoltzTraP2 26.3.1", "known_error": "In our tests on 28 metals, its plasma frequencies missed the measured ones by 13% in the median and were mostly too high, most of all in the magnets Fe and FeSn, at 1.7 and 2.6 times the measured."}, "notes": ["BoltzTraP2 interpolated the bands from 525 irreducible k-points. The sums over the Fermi surface are at 300 K, without spin–orbit coupling. The plasma frequency is Drude's, unscreened. All electrons are taken to have one mean free path λ, which isn't calculated. Correlations that make electrons heavier are left out."], "values": {"plasma_frequency_eV": 3.68, "rms_fermi_velocity_1e5_m_per_s": 4.34, "resistivity_times_mean_free_path_1e-16_ohm_m2": 18.1, "lowest_plasma_frequency_eV": 3.42, "highest_plasma_frequency_eV": 3.8, "resistivity_times_mean_free_path_along_best_axis_1e-16_ohm_m2": 17.7, "resistivity_times_mean_free_path_along_worst_axis_1e-16_ohm_m2": 19.0}, "structure": {"cell": {"a": 3.808, "c": 12.382}, "sites": [["Th", "4e", 0, 0, 0.351], ["Cu", "2a", 0, 0, 0], ["C", "4e", 0, 0, 0.1575]], "relaxed_in": "r²SCAN", "starting_structure": "a calculated one from the Alexandria database"}, "ground_state": {"method": "r²SCAN", "program": "dft", "energy_above_hull_meV_per_atom": 0, "magnetic_order": "none"}, "notes_on_the_results": {"notes": ["The plasma frequency is 3.80 eV in the ab plane and 3.42 along c, with a root mean square of 3.68. On their own k-mesh, these sums have 0.49 states per eV and atom at the Fermi level.", "The resistivity times λ is 17.7 × 10⁻¹⁶ Ω m² in the ab plane and 19.0 along c, with a harmonic mean of 18.1."]}, "run_times": {"this_property": ["r²SCAN single point with band energies, 4 runs (5 atoms, 512 k-points): from 15 s (bands at 87 k-points) to 21 s (bands at 320 k-points) on 4 vCPUs (Intel Xeon), summing to 72 s.", "r²SCAN single point with band energies (5 atoms, 512 k-points, bands at 525 k-points): 12 s on 16 vCPUs (Intel Xeon).", "BoltzTraP2, band interpolation and Boltzmann transport, 3 runs (5 atoms): from 4 s (3 bands, 87 irreducible k-points) to 5 s (3 bands, 210 irreducible k-points) on 4 vCPUs (AMD EPYC), summing to 13 s.", "Together these used 8.9 vCPU-minutes."]}}